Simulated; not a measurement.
{"formula": "CaSiO3", "space_group": "C2/c", "property": "surface energy and band edges", "of": {"face": "(1 1 -1)", "termination": "O, with SiO at 1.04 Å, O at 1.29 Å and Ca at 1.54 Å beneath it as cut"}, "method": {"name": "r²SCAN on a slab, with HSE06 for the band edges that are marked so", "program": "dft", "known_error": "In our tests on ten faces, ionisation energies were on average 0.4 eV off in HSE06 and 0.8 in r²SCAN, and up to 1.1 and 1.7 too low (MgO), and seven faces' affinities 0.3 and 0.4 eV off on average, and up to 0.9 and 1.2; the surface energy is untested."}, "notes": ["The band edges are the crystal's own, and leave out the face's states in the gap.", "The cut isn't flat, but goes round some atoms.", "The cut breaks 16.6 Ca–O (2.27 to 2.61 Å) bonds per nm², for the two new faces together.", "The slab is bare and stoichiometric. A learned potential (PET-OMat) chose its cut and starting positions, from which r²SCAN relaxed it, with its middle held. A reconstruction may have been missed.", "The remaining notes are on the crystal's structure and ground state.", "A real form can lie above another if it is made at high pressure or temperature. DFT can also misrank two forms, as r²SCAN puts rutile above anatase, and hcp Co above bcc.", "The gap in r²SCAN is typically 20 to 30% too narrow, by our tests."], "caution": "Some of these results are doubtful; see the notes after them.", "structure": {"cell": {"a": 11.806, "b": 6.846, "c": 10.513, "beta": 111.26}, "sites": [["Ca", "4c", 0.25, 0.25, 0], ["Ca", "8f", 0.0869, 0.2407, 0.499], ["Si", "4e", 0, 0.8407, 0.25], ["Si", "8f", 0.1281, 0.4528, 0.2447], ["O", "4e", 0, 0.3581, 0.25], ["O", "8f", 0.0499, 0.0558, 0.8948], ["O", "8f", 0.1116, 0.3061, 0.7477], ["O", "8f", 0.1277, 0.4043, 0.096], ["O", "8f", 0.2293, 0.3989, 0.3876]], "relaxed_in": "r²SCAN", "starting_structure": "a measured one from the Crystallography Open Database", "slab": {"atoms": 90, "thickness_A": 16.4, "surface_cell": {"a": 6.82, "b": 10.59, "gamma": 89.5}}}, "values": {"surface_energy_J_per_m2": 0.91, "ionisation_energy_eV": 7.33, "electron_affinity_eV": 1.88, "ionisation_energy_hse06_eV": 8.12, "electron_affinity_hse06_eV": 1.58, "gap_at_face_eV": 4.59, "filled_surface_states_above_valence_top_eV": 0.5, "empty_surface_states_below_conduction_bottom_eV": 0.36, "tensile_surface_stress_averaged_over_directions_N_per_m": -0.2, "outer_atoms_move_out_from_slab_middle_A": {"O": -0.2}}, "ground_state": {"method": "r²SCAN", "program": "dft", "energy_above_hull_meV_per_atom": 17, "magnetic_order": "none"}, "notes_on_the_results": {"notes": ["The surface stress isn't converged with thickness: a thinner slab gives 0.1 N/m.", "Another cut of this face gives 0.94 J/m².", "The remaining notes are on the crystal's structure and ground state.", "The crystal lies 17 meV per atom above another structure of this formula, a measured one (COD 9005777) in space group P-1."]}, "run_times": {"this_property": ["The learned potential PET-OMat, first guess at the structure, which DFT may not use (30 atoms): 9 s on 4 vCPUs (Intel Xeon).", "The learned potential PET-OMat, screening and relaxations of candidate slabs, 4 runs: from 4.9 min (at most 128 atoms, 1 face) to 20 min (at most 128 atoms, 13 faces) on 16 vCPUs (AMD EPYC), summing to 40 min.", "r²SCAN relaxation in a fixed cell, 8 runs (cell with vacuum): from 27 s (60 atoms, 6 k-points, 8 steps) to 2.5 min (180 atoms, 4 k-points, 5 steps) on 16 vCPUs, summing to 9.2 min.", "r²SCAN single point, 12 runs: from 16 s (60 atoms, 20 k-points) to 1.8 min (180 atoms, 4 k-points, cell with vacuum) on 16 vCPUs, summing to 7.8 min.", "r²SCAN single point, 2 runs (30 atoms): 13 s (30 k-points) and 24 s (36 k-points) on 4 vCPUs.", "r²SCAN single point (60 atoms, 6 k-points, cell with vacuum): 3 s on one H100 GPU.", "r²SCAN single point with band energies, 4 runs (cell with vacuum): from 77 s (90 atoms, 6 k-points, bands at 17 k-points) to 4.7 min (180 atoms, 4 k-points, bands at 14 k-points) on 16 vCPUs (AMD EPYC), summing to 11 min.", "r²SCAN single point with band energies, 2 runs (30 atoms, bands at 1 k-point): 12 s (15 k-points) and 15 s (18 k-points) on 4 vCPUs (AMD EPYC).", "HSE06 single point with band energies (30 atoms, 15 k-points, bands at 1 k-point): 24 s on 16 vCPUs (AMD EPYC).", "HSE06 single point, 2 runs (2 k-points, cell with vacuum): 13 min (90 atoms) and 85 min (120 atoms) on 32 vCPUs (AMD EPYC).", "HSE06 single point, 2 runs (60 atoms, 4 k-points, cell with vacuum): 25 to 36 min each on 16 vCPUs (AMD EPYC).", "Together these used 86 vCPU-hours and 3 s of an H100.", "These runs were for 4 cuts of its faces together."]}}